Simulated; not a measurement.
{"formula": "BaMg2IrIn", "space_group": "P4/mmm", "property": "plasma frequency and Fermi velocity", "method": {"name": "r²SCAN", "program": "The DFT code and BoltzTraP2 26.3.1", "known_error": "In our tests on 28 metals, its plasma frequencies missed the measured ones by 13% in the median and were mostly too high, most of all in the magnets Fe and FeSn, at 1.7 and 2.6 times the measured."}, "notes": ["BoltzTraP2 interpolated the bands from 945 irreducible k-points. The sums over the Fermi surface are at 300 K, without spin–orbit coupling. The plasma frequency is Drude's, unscreened. All electrons are taken to have one mean free path λ, which isn't calculated. Correlations that make electrons heavier are left out.", "These are the figures of the magnetic order that is given, and can change much with that order."], "caution": "The crystal's structure or ground state is in some doubt; see the notes after the results.", "values": {"plasma_frequency_eV": 3.01, "rms_fermi_velocity_1e5_m_per_s": 4.6, "resistivity_times_mean_free_path_1e-16_ohm_m2": 28.6, "lowest_plasma_frequency_eV": 3.0, "highest_plasma_frequency_eV": 3.03, "resistivity_times_mean_free_path_along_best_axis_1e-16_ohm_m2": 26.7, "resistivity_times_mean_free_path_along_worst_axis_1e-16_ohm_m2": 29.7, "spin_polarisation_of_current_percent": 14}, "structure": {"cell": {"a": 5.124, "c": 5.176}, "sites": [["Ba", "1a", 0, 0, 0], ["Mg", "2e", 0, 0.5, 0.5], ["Ir", "1d", 0.5, 0.5, 0.5], ["In", "1c", 0.5, 0.5, 0]], "relaxed_in": "r²SCAN", "starting_structure": "a calculated one from the Alexandria database"}, "ground_state": {"method": "r²SCAN", "program": "dft", "energy_above_hull_meV_per_atom": 50, "magnetic_order": "ferromagnetic"}, "notes_on_the_results": {"notes": ["The plasma frequency is 3.00 eV in the ab plane and 3.03 along c, with a root mean square of 3.01.", "The resistivity times λ is 29.7 × 10⁻¹⁶ Ω m² in the ab plane and 26.7 along c, with a harmonic mean of 28.6.", "The mean plasma frequency is 2.27 eV for the majority spin and 1.97 eV for the minority spin, which add in squares. In these sums the two spins have 0.30 and 0.14 states per eV and atom, with root-mean-square velocities of 4.20 and 5.35 × 10⁵ m/s. With one relaxation time, the current's spin polarisation is 14%, in favour of the majority spin.", "The remaining notes are on the crystal's structure and ground state.", "DFT often gives a metal weak moments that the real one lacks, so this one's may not be real."]}, "run_times": {"this_property": ["r²SCAN single point with band energies (5 atoms, 640 k-points, bands at 70 k-points, spin-polarised): 46 s on 4 vCPUs (Intel Xeon).", "r²SCAN single point with band energies, 6 runs (5 atoms, 640 k-points, spin-polarised): from 12 s (bands at 150 k-points) to 32 s (bands at 320 k-points) on 16 vCPUs, summing to 2.0 min.", "BoltzTraP2, band interpolation and Boltzmann transport, 4 runs (5 atoms, 8 bands): from 8 s (360 irreducible k-points) to 12 s (945 irreducible k-points) on 4 vCPUs (AMD EPYC), summing to 41 s.", "Together these used 37 vCPU-minutes."]}}